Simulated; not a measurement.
{"formula": "AgHg2BS4", "space_group": "Pmn2_1", "property": "point defect", "of": {"defect": "Ag vacancy"}, "method": {"name": "DD-RSH-CAM supercell at one k-point, with the atoms held where r²SCAN left them after a search in PBEsol, and corrected for its size", "program": "VASP 6.6.1, with our DFT code for the band gap and the permittivities, and pydefect 0.10.1 for the correction"}, "notes": ["Charges from +3 to −1 were calculated, in a supercell of 64 atoms whose images lie 12.1 Å apart. There, at one mean-value k-point, away from Γ, VASP relaxed 18 defect structures with PBEsol, and then, with r²SCAN, the best at each charge that the defect held. A relaxation stops, often at its first step in the second functional, once it is predicted to gain under 4 meV more in the first or 8 meV in the second, and that gain is counted. One that runs out of steps may have up to 50 meV left. The size correction (after Kumagai and Oba) uses a static permittivity of 14 to 23 by axis.", "Only the nearest neighbours are listed, so longer bonds may be left out.", "The remaining notes are on the crystal's structure and ground state.", "r²SCAN puts Cu's and Ag's filled d levels too high, so such a compound's gap is typically 0.6 to 1.1 eV too narrow, and can close."], "caution": "Some of these results are doubtful; see the notes after them.", "structure": {"cell": {"a": 7.796, "b": 6.621, "c": 6.456}, "sites": [["Ag", "2a", 0, 0.148, 0], ["Hg", "4b", 0.2432, 0.2992, 0.4694], ["B", "2a", 0, 0.8108, 0.4944], ["S", "2a", 0, 0.0816, 0.6084], ["S", "2a", 0, 0.8099, 0.1947], ["S", "4b", 0.2088, 0.6784, 0.5848]], "relaxed_in": "r²SCAN", "starting_structure": "a calculated one from the Alexandria database"}, "values": {"host_band_gap_eV": 1.88, "stable_charges": [3, 1, -1], "further_charges_may_be_stable": true, "transition_levels": [{"charges": "+3/+1", "above_valence_band_eV": 0.44, "below_conduction_band_eV": 1.44}, {"charges": "+1/-1", "above_valence_band_eV": 0.51, "below_conduction_band_eV": 1.37}]}, "ground_state": {"method": "r²SCAN", "program": "our DFT code", "energy_above_hull_meV_per_atom": 29, "magnetic_order": "none"}, "notes_on_the_results": {"notes": ["VASP then ran DD-RSH-CAM on five of the defect's structures and on the perfect cell, with the atoms held. Those are the states that were stable in r²SCAN or might become so, and the hybrid hasn't tested any other charge. The valence-band top is the perfect cell's highest level, moved by r²SCAN's step from its k-point to the true top, and the gap of 1.9 eV is DD-RSH-CAM's by our DFT code. These values leave out spin–orbit coupling, which narrows the ground state's gap by 0.02 eV. DD-RSH-CAM's share of exact exchange falls from 100% at short range to 12% at long range, which is the inverse of the crystal's electronic permittivity, and is half way between at 0.4 Å.", "As the Fermi level rises through the gap, the defect's charge goes from +3 to +1, then −1. (+3/+1) lies 0.44 eV above the valence-band top and 1.44 eV below the conduction-band bottom. It takes more than one electron at once, but there the charge +2 lies 0.05 eV higher, so near that a negative U isn't shown. (+1/−1) lies 0.51 eV above the valence-band top and 1.37 eV below the conduction-band bottom. It takes more than one electron at once (negative U), and there the charge 0 lies 0.48 eV higher by a hydrogen-like estimate.", "Counting from the valence-band top, the study from r²SCAN's energies, in HSE06's gap of 1.6 eV, has (+3/+1) at 0.25 eV; (+1/−1) at 0.36 eV. That puts (+3/+1) 1.39 eV and (+1/−1) 1.28 eV below HSE06's conduction-band bottom.", "At a charge of −1, its 4 nearest S (at first 2.57 to 2.60 Å away) move by up to 0.3 Å inwards. At a charge of +1, one S atom nearby moves 2.1 Å, and then has 1 S at 2.05 Å. At a charge of +3, one S atom nearby moves 2.6 Å, and then has 2 S at 2.03 to 2.21 Å.", "At a charge of +2, DD-RSH-CAM leaves a force of 0.7 eV/Å, net of any in the perfect cell, on an atom of a localised state that misses being stable by 0.05 eV, so that state might gain up to some tenths of an eV by relaxing."], "on_the_method": {"known_error": "This sort of defect wasn't checked systematically, but donors' levels deeper than 0.1 eV were 0.4 eV from measured ones on average, and anion vacancies' 0.2 eV."}}, "run_times": {"this_property": ["Our DFT code, r²SCAN DFPT permittivity and Born charges with their ground state (16 atoms, 72 k-points, 180-point k-mesh for the density and further k-points of its own for the field's response): 4.5 min on 4 vCPUs (AMD EPYC 9R45).", "Our DFT code, RPA@r²SCAN dielectric matrix at one q-point with its ground state (16 atoms, 2 k-points, 1,390 empty bands, 150 eV screening cutoff): 33 s on 16 vCPUs (AMD EPYC).", "Our DFT code, DD-RSH-CAM single point (16 atoms, 54 k-points): 3.0 min on 16 vCPUs (AMD EPYC).", "Our DFT code, DD-RSH-CAM's screened stand-in single point with band energies (16 atoms, 54 k-points, bands at 2 k-points): 3.9 min on 16 vCPUs (AMD EPYC).", "Our DFT code, r²SCAN single point (16 atoms, 36 k-points): 16 s on 4 vCPUs (Intel Xeon 6975P-C).", "Our DFT code, HSE06 single point with band energies (16 atoms, 54 k-points, bands at 2 k-points): 3.2 min on 16 vCPUs (AMD EPYC).", "Our DFT code, r²SCAN single point with band energies (16 atoms, 64 k-points, bands at 4 k-points): 21 s on 4 vCPUs (AMD EPYC).", "Our DFT code, r²SCAN DFPT Γ-point phonons, permittivity and Born charges with their ground state (16 atoms, 72 k-points, 294-point k-mesh for the density and further k-points of its own for the field's response): 2.9 min on 16 vCPUs (AMD EPYC).", "Our DFT code, r²SCAN DFPT Γ-point phonons with their ground state (16 atoms, 256 k-points): 3.3 min on 16 vCPUs (AMD EPYC).", "pydefect, finite-size charge corrections, 23 runs: 2 to 3 s each on 4 vCPUs (AMD EPYC), summing to 63 s.", "Its runs, timed or not, include those on the perfect crystal, and the semilocal search for the defect's structures."]}}